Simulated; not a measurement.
{"formula": "CsPbRhF6", "space_group": "Imma", "property": "Bader charges", "method": {"name": "r²SCAN, with Bader's analysis of the density", "program": "our DFT code", "known_error": "In our tests on over 100 crystals, our DFT code's and VASP's mean charges of an element differed by 0.01 e in the median, and by about 0.3 e at most, in perchlorates, where our DFT code's match a calculation with all the electrons."}, "notes": ["Sites are numbered by element in the order of the structure's list, and are given only where an element's atoms differ by 0.05 e or more.", "A Bader charge is not an oxidation state: in a salt it's usually smaller, and in an alloy it also counts how the atoms share the space.", "Our own script averages the atoms' charges, and gives any maximum of the density on a bond between two like atoms of a non-metal or metalloid to those atoms.", "The values leave out spin–orbit coupling.", "The remaining notes are on the crystal's structure and ground state.", "In our tests on compounds of Rh, Ir, Pd, Pt or Au with oxygen or a halogen, the gap in r²SCAN was typically 30 to 50% narrower than HSE06's, which may itself be too wide."], "caution": "The crystal's structure or ground state is in some doubt; see the notes after the results.", "values": {"mean_charges_e": {"Cs": 0.94, "Pb": 1.62, "Rh": 1.67, "F": -0.71}, "charges_of_unlike_sites_e": {"F1": -0.64, "F2": -0.81, "F3": -0.69}, "mean_basin_volumes_Å3": {"Cs": 36.6, "Pb": 21.4, "Rh": 12.3, "F": 15.3}}, "structure": {"cell": {"a": 7.476, "b": 8.265, "c": 10.587}, "sites": [["Cs", "4e", 0, 0.25, 0.5996], ["Pb", "4a", 0, 0, 0], ["Rh", "4c", 0.25, 0.25, 0.25], ["F", "4e", 0, 0.25, 0.1856], ["F", "4e", 0, 0.25, 0.8853], ["F", "16j", 0.2829, 0.0802, 0.1205]], "relaxed_in": "r²SCAN", "starting_structure": "a calculated one from the Alexandria database"}, "ground_state": {"method": "r²SCAN", "program": "our DFT code", "energy_above_hull_meV_per_atom": 19, "magnetic_order": "none"}, "notes_on_the_results": {"notes": ["The remaining notes are on the crystal's structure and ground state.", "The crystal's relaxation moved far from the starting structure."]}, "run_times": {"this_property": ["Our DFT code, r²SCAN single point with Bader charges (18 atoms, 5×5×5 k-mesh): 42 s on 4 vCPUs (Intel Xeon)."]}}